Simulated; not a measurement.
{"formula": "Li3In2(PO4)3", "space_group": "P2_1/c", "property": "Bader charges", "method": {"name": "r²SCAN, with Bader's analysis of the density", "program": "our DFT code", "known_error": "In our tests on over 100 crystals, our DFT code's and VASP's mean charges of an element differed by 0.01 e in the median, and by about 0.3 e at most, in perchlorates, where our DFT code's match a calculation with all the electrons."}, "notes": ["Sites are numbered by element in the order of the structure's list, and are given only where an element's atoms differ by 0.05 e or more.", "A Bader charge is not an oxidation state: in a salt it's usually smaller, and in an alloy it also counts how the atoms share the space.", "Our own script averages the atoms' charges, and gives any maximum of the density on a bond between two like atoms of a non-metal or metalloid to those atoms.", "The remaining notes are on the crystal's structure and ground state.", "The gap in r²SCAN is typically 20 to 30% too narrow, by our tests."], "structure": {"cell": {"a": 8.57, "b": 8.913, "c": 14.941, "beta": 124.9}, "sites": [["Li", "4e", 0.0016, 0.2172, 0.18], ["Li", "4e", 0.2846, 0.0112, 0.8489], ["Li", "4e", 0.3989, 0.0846, 0.3152], ["In", "4e", 0.1371, 0.037, 0.3966], ["In", "4e", 0.3392, 0.0308, 0.1021], ["P", "4e", 0.0369, 0.609, 0.6537], ["P", "4e", 0.268, 0.1218, 0.6579], ["P", "4e", 0.4455, 0.7475, 0.4911], ["O", "4e", 0.0183, 0.7373, 0.194], ["O", "4e", 0.1342, 0.0047, 0.2499], ["O", "4e", 0.1364, 0.0773, 0.6952], ["O", "4e", 0.1437, 0.6163, 0.6005], ["O", "4e", 0.1611, 0.1012, 0.5358], ["O", "4e", 0.1668, 0.045, 0.9273], ["O", "4e", 0.2434, 0.6889, 0.9393], ["O", "4e", 0.3014, 0.208, 0.1835], ["O", "4e", 0.4062, 0.1281, 0.448], ["O", "4e", 0.4511, 0.0292, 0.7213], ["O", "4e", 0.4517, 0.6705, 0.4013], ["O", "4e", 0.4915, 0.6356, 0.582]], "relaxed_in": "r²SCAN", "starting_structure": "a calculated one from the Materials Project"}, "values": {"mean_charges_e": {"Li": 0.91, "In": 2.12, "P": 3.89, "O": -1.55}, "charges_of_unlike_sites_e": {"O1": -1.55, "O2": -1.57, "O3": -1.57, "O4": -1.52, "O5": -1.53, "O6": -1.56, "O7": -1.55, "O8": -1.54, "O9": -1.56, "O10": -1.56, "O11": -1.56, "O12": -1.56}, "mean_basin_volumes_Å3": {"Li": 3.2, "In": 11.5, "P": 2.8, "O": 15.9}}, "ground_state": {"method": "r²SCAN", "program": "our DFT code", "energy_above_hull_meV_per_atom": 7, "magnetic_order": "none"}, "run_times": {"this_property": ["Our DFT code, r²SCAN single point with Bader charges (80 atoms, 48 k-points): 1.8 min on 16 vCPUs (Intel Xeon)."]}}